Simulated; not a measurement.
{"formula": "LaNiCu2", "space_group": "Cmcm", "property": "orbital make-up of the electronic states", "method": {"name": "r²SCAN, with Löwdin's projections of the states", "program": "our DFT code", "known_error": "In our tests on 61 crystals, our DFT code and VASP agreed within 0.05 eV on a centre and 1 point on a share nine times in ten, but another choice of orbitals often changes a share by 10 to 60% of itself, and typically moves a centre by 0.1 eV, or by 0.3 for an early metal's d and 0.7 for a metal's p."}, "notes": ["Our DFT code projects the states on free atoms' orbitals, made orthogonal by Löwdin's method, and our own script averages over energy, so counts and shares are approximate.", "A shell's centre is the mean energy of the middle 80% of its filled states, over all its element's atoms, and its marks are the means around their 10% and 90% points. Its count includes its share of the bonds, so a formally empty shell has one too.", "Energies are from the Fermi level, and states are counted down to −12 eV, or −17 for La 5d. A shell may have gaps between its marks, so its centre is a mean and needn't be a level. Weight in a distant band can pull a mark far out, and the centre too.", "Densities of states are of both spins, and are converged to about 5%, except beside narrow peaks and in dips. Those at the Fermi level are averaged over about 0.1 eV, so beside a steep edge they take in its tail.", "The rest of the states lies in shells that aren't named, such as most elements' outer s, or in no orbital, as between the atoms. Most metals' empty p shells aren't projected on, so their neighbours' counts and shares take in part of that weight.", "The d shell of La is wide enough to take in part of the neighbours' states, so its weight in the filled states and at the Fermi level can be too high.", "The f shell of La is empty in the free atom, so its count is mixed in from other states, and its weight in the filled states and at the Fermi level depends much on the projection."], "caution": "The crystal's structure or ground state is in some doubt; see the notes after the results.", "structure": {"cell": {"a": 4.04, "b": 9.778, "c": 6.998}, "sites": [["La", "4c", 0, 0.0599, 0.25], ["Ni", "4c", 0, 0.7884, 0.25], ["Cu", "8f", 0, 0.3295, 0.0621]], "relaxed_in": "r²SCAN", "starting_structure": "a calculated one from the Alexandria database"}, "values": {"filled_shells": {"La 5d": {"electrons_per_atom": 2.5, "centre_eV": -2.52, "lower_mark_eV": -4.9, "upper_mark_eV": -0.4}, "La 4f": {"electrons_per_atom": 0.2, "centre_eV": -1.97, "lower_mark_eV": -3.8, "upper_mark_eV": -0.3}, "Ni 3d": {"electrons_per_atom": 8.9, "centre_eV": -1.76, "lower_mark_eV": -3.5, "upper_mark_eV": -0.8}, "Cu 3d": {"electrons_per_atom": 9.7, "centre_eV": -3.06, "lower_mark_eV": -3.9, "upper_mark_eV": -1.9}}, "states_at_the_fermi_level_per_eV_per_atom": 0.51, "mean_states_per_eV_per_atom_in_ranges_from_the_fermi_level": {"−1.5 to 0 eV": 1.07, "−0.3 to 0 eV": 0.53, "0 to 0.3 eV": 0.58, "0 to 1.5 eV": 0.56}, "shares_at_the_fermi_level_percent": {"La 5d": 34, "Ni 3d": 22, "Cu 3d": 10, "La 4f": 4, "the rest": 30}, "states_at_the_fermi_level_per_eV_per_atom_of_its_element": {"La 5d": 0.68, "La 4f": 0.09, "Ni 3d": 0.45, "Cu 3d": 0.098}}, "ground_state": {"method": "r²SCAN", "program": "our DFT code", "energy_above_hull_meV_per_atom": 31, "magnetic_order": "none"}, "notes_on_the_results": {"notes": ["Within 1.5 eV of the Fermi level the density of states, per eV and atom and averaged over about 0.1 eV, is highest (2.16) at the lower end of that range. Within 1.5 eV of the Fermi level it is lowest (0.46) at +1.15 eV.", "The remaining notes are on the crystal's structure and ground state.", "Another structure of this formula, one from Alexandria in space group P-1, lies 9 meV per atom below the crystal."]}, "run_times": {"this_property": ["Our DFT code, r²SCAN single point with density of states (8 atoms, 500 k-points, 3,240-point k-mesh for the density of states): 83 s on 16 vCPUs (Intel Xeon)."]}}